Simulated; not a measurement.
{"formula": "ZnGa4", "space_group": "P4/mmm", "property": "optical response and colour of a metal", "method": {"name": "r²SCAN", "program": "dft", "known_error": "In our tests on 21 metals, its reflectance near 633 nm missed the measured one by 4 percentage points in the median, but by 19 to 28 in copper, TiN and AuAl₂, and in an earlier test by 38 in VN."}, "notes": ["The spectrum is that of independent particles, without local fields or spin–orbit coupling. The free electrons' damping isn't calculated, but taken as 0.1 eV. The transitions between bands are smeared by 0.1 eV, and their lifetimes, which would smooth peaks and dips, are left out.", "A reflectance is a flat surface's at normal incidence, and the colour is that of its mirror reflection in daylight. They and ε are means over polarisations. The film is free-standing and has that mean ε, and the sunlight is AM1.5G. The sphere is far smaller than the wavelength, and a value for a range is a mean over photon energy.", "The lowest plasmon is taken as the first energy at which ε₁ rises through zero with an ε₂ under 2, or under 5 if that zero is sharp. The strongest peak of energy loss can lie far higher. Over 8 eV ε₁ often grazes zero, so the plasmon can be many eV wide, and another zero could have counted. Its energy hasn't been tested against measurement."], "caution": "The crystal's structure or ground state is in some doubt; see the notes after the results.", "values": {"unscreened_plasma_energy_of_free_electrons_eV": 8.35, "least_unscreened_plasma_energy_over_polarisations_eV": 7.67, "polarisation_of_plasmon_and_onset": "along c", "lowest_plasmon_eV": 13.4, "interband_onset_eV": null, "reflectance_percent": {"450 nm": 82, "550 nm": 84, "633 nm": 84, "650 nm": 84}, "permittivity_at_633_nm": {"ε1": -40, "ε2": 30}, "interband_ε2": {"0.5 eV": 94, "0.75 eV": 72, "1 eV": 68, "1.25 eV": 55, "1.5 eV": 39, "2 eV": 27, "3 eV": 9.6, "5 eV": 2.7}, "plasmonic_quality_−ε1/ε2_at_633_nm": 1.3, "colour_CIELAB": {"L*": 93, "a*": -1, "b*": 2, "C*": 2}, "sunlight_absorbed_by_an_opaque_piece_percent": 17, "daylight_through_a_10_nm_film_percent": 11, "width_of_hyperbolic_range_eV": 0.0, "absorption_of_a_small_sphere_in_water_um2_per_um3": {"400 to 700 nm": 5.8, "700 to 1350 nm": 1.8}, "mean_interband_ε2_from_800_to_2500_nm": 65}, "structure": {"cell": {"a": 5.883, "c": 2.673}, "sites": [["Zn", "1a", 0, 0, 0], ["Ga", "4k", 0.2778, 0.2778, 0.5]], "relaxed_in": "r²SCAN", "starting_structure": "a calculated one from the Alexandria database"}, "ground_state": {"method": "r²SCAN", "program": "dft", "energy_above_hull_meV_per_atom": 98, "magnetic_order": "none"}, "notes_on_the_results": {"notes": ["The free electrons' plasma energy is 8.35 eV (7.7 across c and 9.6 along c). The plasmon is given for light polarised along c, where the crystal conducts best. With the transitions between bands, the lowest plasmon lies at 13.40 eV, where that polarisation's ε₁ rises through zero and ε₂, with the free electrons' part, is 0.26.", "For light polarised along c, the ε₂ of the transitions between bands is already over 1 at 0.3 eV, the lowest energy that is looked at, so no onset is given. A clear window, in which it stays under 1 just above the plasmon, is looked for only where the plasmon lies under 5 eV.", "At 633 nm, depending on the polarisation, it reflects 82% across c and 89% along c, a contrast of 7 points.", "Between 0.5 and 5 eV, a small sphere of it in water absorbs with its most prominent peak at 1.60 eV, where its cross-section for each volume is 3.0 μm² per μm³ and ε is −14 + 43i for the polarisation that absorbs most. By 5 eV that cross-section has risen further, to 59. The sphere's plasmon needs ε₁ near −3.5 and a small ε₂.", "The remaining notes are on the crystal's structure and ground state.", "The crystal's relaxation moved far from the starting structure.", "The crystal's relaxation began in space group P4/mcc with 10 atoms in the primitive cell, and ended within 0.03 Å of the higher symmetry of space group P4/mmm."]}, "run_times": {"this_property": ["r²SCAN single point with independent-particle optics (5 atoms, 648 k-points, 324-point k-mesh for the optics, 61 bands, k·p interpolation between the k-points): 30 s on 4 vCPUs (AMD EPYC)."]}}